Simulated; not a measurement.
{"formula": "NaLiHgTe2", "space_group": "C2/m", "property": "band gap", "method": {"name": "HSE06, without phonons or spin–orbit coupling, but for the values that name the coupling", "program": "dft", "known_error": "In our tests on 150 semiconductors to which it gave 1 to 4 eV, HSE06 missed the measured gap by 0.3 eV on average, and was up to about 1 eV too narrow in ionic ones."}, "notes": ["The change that spin–orbit coupling makes to the gap is from HSE06 made self-consistent with it.", "In our tests on 16 gaps under 4 eV, HSE06 with the coupling was 0.2 eV narrower than measured on average, and it can be 1 eV narrower in an ionic crystal.", "Coordinates of k are in the reciprocal axes of the conventional cell."], "values": {"band_gap_eV": 1.27, "gap_type": "indirect", "valence_top_at": "Γ", "conduction_bottom_at": "zone-boundary point k = (1, 0, −0.5)", "least_direct_gap_eV": 1.45, "least_direct_gap_at": "Γ", "band_gap_with_spin_orbit_eV": 1.07, "least_direct_gap_with_spin_orbit_eV": 1.25}, "structure": {"cell": {"a": 15.01, "b": 4.562, "c": 10.875, "beta": 128.09}, "sites": [["Na", "4i", 0.2233, 0, 0.1402], ["Li", "4i", 0.3595, 0, 0.5759], ["Hg", "4i", 0.0445, 0, 0.7034], ["Te", "4i", 0.1823, 0, 0.6003], ["Te", "4i", 0.4324, 0, 0.1244]], "relaxed_in": "r²SCAN+rVV10", "starting_structure": "a calculated one from the Alexandria database"}, "ground_state": {"method": "r²SCAN+rVV10", "program": "dft", "energy_above_hull_meV_per_atom": 40, "band_gap_eV": 0.85, "band_gap_with_spin_orbit_eV": 0.7, "magnetic_order": "none"}, "run_times": {"this_property": ["HSE06 single point with band energies, 2 runs (10 atoms): 14 s (24 k-points, bands at 1 k-point) and 32 s (60 k-points, bands at 4 k-points) on 16 vCPUs (Intel Xeon).", "HSE06+SOC single point with band energies (10 atoms, 24 k-points, bands at 1 k-point): 68 s on 32 vCPUs (Intel Xeon).", "Together these used 49 vCPU-minutes."]}}